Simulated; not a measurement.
{"formula": "Ta14NbSn", "space_group": "Cmmm", "property": "Bader charges", "method": {"name": "r²SCAN, with Bader's analysis of the density", "program": "our DFT code", "known_error": "In our tests on over 100 crystals, our DFT code's and VASP's mean charges of an element differed by 0.01 e in the median, and by about 0.3 e at most, in perchlorates, where our DFT code's match a calculation with all the electrons."}, "notes": ["Sites are numbered by element in the order of the structure's list, and are given only where an element's atoms differ by 0.05 e or more.", "A Bader charge is not an oxidation state: in a salt it's usually smaller, and in an alloy it also counts how the atoms share the space.", "Our own script averages the atoms' charges, and gives any maximum of the density on a bond between two like atoms of a non-metal or metalloid to those atoms.", "Electrons between the atoms, as in an electride, count as an atom's unless the density has a maximum there.", "The values leave out spin–orbit coupling."], "values": {"mean_charges_e": {"Ta": 0.05, "Nb": 0.17, "Sn": -0.88}, "charges_of_unlike_sites_e": {"Ta1": 0.08, "Ta2": -0.05, "Ta3": 0.07, "Ta4": 0.1, "Ta5": 0.04, "Ta6": 0.05}, "mean_basin_volumes_Å3": {"Ta": 18.0, "Nb": 17.0, "Sn": 21.8}}, "structure": {"cell": {"a": 6.605, "b": 9.437, "c": 9.345}, "sites": [["Ta", "2a", 0, 0, 0], ["Ta", "2b", 0.5, 0, 0], ["Ta", "4e", 0.25, 0.25, 0], ["Ta", "4f", 0.25, 0.25, 0.5], ["Ta", "8n", 0, 0.2469, 0.2486], ["Ta", "8o", 0.2612, 0, 0.2451], ["Nb", "2c", 0.5, 0, 0.5], ["Sn", "2d", 0, 0, 0.5]], "relaxed_in": "r²SCAN", "starting_structure": "a calculated one from the Alexandria database"}, "ground_state": {"method": "r²SCAN", "program": "our DFT code", "energy_above_hull_meV_per_atom": 44, "magnetic_order": "none"}, "run_times": {"this_property": ["Our DFT code, r²SCAN single point with Bader charges (16 atoms, 768 k-points): 72 s on 16 vCPUs (Intel Xeon)."]}}